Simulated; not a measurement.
{"formula": "La5YMg6", "space_group": "Cmmm", "property": "Bader charges", "method": {"name": "r²SCAN, with Bader's analysis of the density", "program": "our DFT code", "known_error": "In our tests on over 100 crystals, our DFT code's and VASP's mean charges of an element differed by 0.01 e in the median, and by about 0.3 e at most, in perchlorates, where our DFT code's match a calculation with all the electrons."}, "notes": ["A Bader charge is not an oxidation state: in a salt it's usually smaller, and in an alloy it also counts how the atoms share the space.", "Our own script averages the atoms' charges, and gives any maximum of the density on a bond between two like atoms of a non-metal or metalloid to those atoms.", "Electrons between the atoms, as in an electride, count as an atom's unless the density has a maximum there."], "caution": "The crystal's structure or ground state is in some doubt; see the notes after the results.", "values": {"mean_charges_e": {"La": 0.62, "Y": 0.96, "Mg": -0.68}, "mean_basin_volumes_Å3": {"La": 32.8, "Y": 25.2, "Mg": 30.3}}, "structure": {"cell": {"a": 5.567, "b": 16.724, "c": 7.961}, "sites": [["La", "2a", 0, 0, 0], ["La", "4i", 0, 0.3288, 0], ["La", "4j", 0, 0.3343, 0.5], ["Y", "2d", 0, 0, 0.5], ["Mg", "4l", 0, 0.5, 0.2558], ["Mg", "8n", 0, 0.1629, 0.2562]], "relaxed_in": "r²SCAN", "starting_structure": "a calculated one from the Alexandria database"}, "ground_state": {"method": "r²SCAN", "program": "our DFT code", "energy_above_hull_meV_per_atom": 4, "magnetic_order": "ferrimagnetic", "kind_of_order_is_decided_in_this_method": false}, "notes_on_the_results": {"notes": ["The remaining notes are on the crystal's structure and ground state.", "The magnetic order is undecided, since the lowest states are too close to rank with confidence. DFT often gives a metal weak moments that the real one lacks, so this one's may not be real."]}, "run_times": {"this_property": ["Our DFT code, r²SCAN single point with Bader charges (12 atoms, 300 k-points, spin-polarised): 65 s on 16 vCPUs (AMD EPYC)."]}}